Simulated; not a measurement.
{"film": "Pt", "face": "Pt(111)", "precursor": "PtF6", "co_reactants": ["CH3OH"], "about": "A calculated cycle of thermal atomic layer deposition (ALD), in growth on one face of the film itself, so it says nothing of nucleation on another material. Its values are calculated, and use a measurement only where they say so. The precursor and the process may never have been tried, and volatility wasn't calculated. * marks an adsorbed species, (g) a gas and (s) a solid. Formulas show which atoms are joined, and no multiple bonds.", "caveat": "In rev-vdW-DF2's tests of this slab with Cl, CO and an adatom, a finer k-mesh than the energies' moved an energy of adsorption by up to 0.02 eV (1.5%), a wider cell (where the site was the same) by 0.03 eV (1.7%), and more held layers by 0.04 eV (2.7%), where the percentages are of those energies' mean size.", "series": ["Thermal ALD on Pt(111) with CH3OH, in which the metal's precursor changes", "Thermal ALD on Pt(111) from PtF6, in which the co-reactant changes", "Thermal ALD from PtF6 and CH3OH, in which the film or its face changes"], "conditions": "PtF6 at 10 Pa for 2 s, then CH3OH at 100 Pa for 10 s, each followed by 5 s in vacuum.", "method": {"slab": "The slab was cut from the crystal at rev-vdW-DF2's lattice (a = 3.954 Å), and is 6.8 Å thick, with its lowest 50% of atoms held.", "dft": "Plane-wave PAW DFT in our DFT code. Each adsorbed fragment and each step was calculated alone on a slab about 11 to 14 Å wide. Learned potentials proposed poses and paths, and rev-vdW-DF2 gave the structures and the adsorbates' harmonic vibrations. r²SCAN+rVV10, optB88-vdW and RPBE are single points on those. optB88-vdW is close kin to rev-vdW-DF2, so their agreement shows little. RPBE has no dispersion, and can leave a molecule unbound on those structures, which acts as a false barrier to its landing, so its kinetics means little for bulky precursors.", "network": "The steps were listed by rule: the loss of each ligand, the scissions of small fragments, chosen transfers of H and of ligands, and the ways to volatile products. A step outside that list may be faster. A metal complex or silane that any of our cycles doses is taken only in the pose in which it lands, even where a step makes it on the face. Some have a form that is lower by 0.2 to about 2 eV, so such a step can be far too slow. No step here joins C* to C2*, which can matter. ", "rates": "Harmonic transition-state theory, on the adsorbates' own modes less a saddle's lowest, with those under 50 cm⁻¹ raised to that, and ideal gases with their full entropy. There's no tunnelling, and equivalent paths count once. Diffusion and a molecule's landing in its adsorbed state are assumed to have no barrier. An atom joins or leaves a solid, with no barrier, as a bare adatom. On a flat face a lone one usually lies well above the solid, so the last ligand may leave more easily at a real step or island. A metal atom can also do so with one of the face's O, as at a kink, and in a further run with one halogen. Either can give etching, which may or may not be real. Where DFT's layers of a compound film's own elements, or of Al or Zn, gather into islands, atoms also pass straight between those and the solids, which can speed etching as well as growth, though a step's values are a lone adatom's. Other atoms first have to leave theirs.", "simulation": "Our own mean-field rate equations, with 15 sites a nm² and nothing fitted to measurements, ran from the clean face for up to 100 cycles. Residues can go on building up for thousands, so even a growth that isn't marked as still changing may later fall, or stop. By-products never return, one with a metal, Si or B but no C or H leaves no faster than its vapour pressure in that functional allows (where it isn't also a reactant, and the calculated solids and 100 Pa of O2 can make it up; RPBE's is often many powers of ten above the others', and can give false etching), and the face keeps its structure. In a cycle, residues stay on top and block the face, and a solid that their chemical potentials favour is only noted. The precursor was also run by itself, on the steps that all its cycles on this face share, and once more with its metal's carbides, nitrides, oxides and phosphides free to grow and one atomic layer of the film within reach. Any carbon of its own can also become graphite, with no barrier, in a third such run, and in no other. In those three its own O, and its N except on a nitride, are crowded as its other fragments are. No other solid has a surface of its own, so the model can miss the growth of an oxide that ends a real window. The cycles ended sooner only where they repeated exactly, or were very slow to integrate. Any others are marked as still changing if their deposit varied by over 5% plus 0.005 atoms a nm² in the last 30, unless they swing. A swing's mean can depend on the time steps. Bare foreign adatoms that are under 1e-20 a site name no solid, unless the face also holds islands of them, or bare carbon chains.", "crowding": "A fragment's binding weakens as in DFT's layers of it, or of one with the same two or more atoms other than H, and steeply beyond the densest, which a small cell can make too sharp for a large ligand. Any other, and NH3, is raised by the layer's spreading pressure times its van der Waals footprint, and if it's volatile by at most its binding. Any attraction in DFT's layers is left out, unless single atoms gather into islands. A gas with a calculated vapour pressure counts as volatile above 1e-4 Pa, a sharp switch that can itself start or stop the growth. Only this cycle's own layers lend their curves, so another cycle on this face may crowd the same fragment differently. A molecule that may lie on top of the layer takes almost no room, so one that evaporates slowly can pile up past a layer. A metal complex's saddle is raised as its reactants are, and any other by the mean of its two sides. There are no hydrogen bonds between unlike species, so NH3 and H2O are hindered too much. In 5678 of our rev-vdW-DF2 calculations of a fragment or a saddle in a layer of another, made after this rule was chosen, the mean rise was 0.52 eV, and 0.80 eV by this rule, whose mean error was 0.50 eV (77% of the rises' mean size). 40% of those layers were of O, CO, Cl or F, and 75% on pure metals. A full layer can jam, since a step's products need their whole size in it, which can give a false lack of growth. Growth can be very sensitive to those sizes: making one residue 7% smaller cut one cycle's a hundredfold, and giving fragments that differ only in H their own sizes, in place of one, moved some onsets by over 200 K, in several functionals alike. The model also assumes that H crowds only H, that bare metal atoms crowd only each other, that a co-reactant's own O, N, halogen, Si, B, Al or Zn species crowd only each other (but for O beside a halide or oxide precursor), and that all the rest crowd each other. In DFT's layers those groups do crowd each other. The assumption stands in for a real layer's defects and for reactions on top of it, so the groups' amounts can add up to more than a real face holds. One further run has a single group."}, "checks_against_measurements": ["This model missed our pass mark against published processes (70% of each outcome right, and temperatures within 50 K, better than guessing their median and 75% in order). So did an earlier version, whose cases guided its changes. It ran at its own doses, on flat faces, and is fitted to no case, but wasn't built blind to any. Growth counted, self-limited or not, at any temperature that the paper tried, unless one foreign solid stayed favoured. The figures are rev-vdW-DF2's. Its new cases are too few for a pass. Of 6 processes that grew the metal, it grew it in 3, but all of those are just old cases with one more dose. In 6 that grew an oxide or a nitride, it grew no metal, but nothing else either. For 7 precursors, its temperatures of decomposition were a mean 219 K from the published ones (42% of the absolute temperature; +162 K with its sign), or 120 K (23%; +40 K) if their carbon can become graphite, against 85 K for guessing their median. Many of the published ones are only upper bounds, and one is disputed. On the old cases, which are no test of the changes, it grew the metal in 19 of the 24 that did (RPBE in 4, and rev-vdW-DF2 in 2 if every adsorbate crowds every other), and wrongly in 3 of the 11 that didn't. It was off by 78 K (16%; +58 K) in 18 lowest reported temperatures of growth, against 47 K for guessing, and by 267 K (50%; +255 K) in 8 of decomposition, or 126 K (24%; +37 K) with graphite, against 86 K. Temperatures outside 50 to 650 °C count as those ends, and without graphite 9 of the 15 precursors didn't decompose below 650 °C. Most of the processes that grew the metal burn the ligands of Ru, Rh or Ir, and none confirms the model's growth from a chloride, or of a silicide or an aluminide.", "The model also missed our pass mark on published processes for Co, Cu, Ni, Pt, W and four nitrides, with no silicide or aluminide among them. They were listed beforehand, but the model was then changed after runs on closely related cycles, and a few weren't calculated. In rev-vdW-DF2 it grew the metal in 13 of 15 that did (7 if every adsorbate crowds every other, and 4 in RPBE), though two of those were only a Cu precursor's own decomposition. The count stayed at 13 until more of nitrogen's steps were added, which made it 14, but that came after these results had been seen, so the gain is no test. It grew the metal in just 2 of 12 more that had been set aside as poorer tests. It grew a conducting nitride in 2 of 10 that did, and only from 450 °C. Of 28 that gave an oxide, another nitride or nothing, it wrongly grew the conductor in 11 (4 with that crowding), and nothing in 14. With O₂ or O₃ as the only co-reactant, all 12 processes of Co, Cu, Ni and W really gave oxides, but it gave the metal in 7. It was off by a mean 122 K (23% of the absolute temperature; +89 K with its sign) in 11 lowest reported temperatures of growth, most of all on the nitrides, against 79 K for guessing their median. In 11 temperatures of decomposition, many only bounds and none on Cu or Ni, it was off by 264 K (51%; +264 K), or 135 K (26%; +84 K) with graphite, against 66 K. Those figures count as 650 °C the 2 that didn't grow below that, and the 7 that didn't decompose (1 with graphite).", "Against the tabulated enthalpies of 26 whole reactions of 12 precursors (halides, carbonyls and RuO₄), for each molecule of precursor, the mean absolute error was 1.57 eV (47% of the mean size) in rev-vdW-DF2, 1.59 (47%) in r²SCAN+rVV10, 1.94 (57%) in optB88-vdW and 1.76 (52%) in RPBE. Every one was too far uphill in every method, so the methods' spread doesn't show this error. VASP repeated three of them in all but RPBE, and was a further 0.05 to 0.36 eV uphill (2% to 13% of the error). In rev-vdW-DF2, 93 differences between them of over 0.3 eV (5.1 on average) were 15% off, and 95% had the right sign. So rev-vdW-DF2 missed our pass mark (0.5 eV and 15%). For 3 that burn two precursors' ligands, the mean absolute error was 5.53 eV (8.9% of the mean size) in rev-vdW-DF2, 4.46 (7.1%) in r²SCAN+rVV10, 5.67 (9.1%) in optB88-vdW and 4.88 (7.8%) in RPBE. So rev-vdW-DF2 missed our pass mark (the same).", "Against 15 barriers of small molecules on Ru, Rh, Ir and NiAl, derived from measurements (three are those of functionals that match molecular beams, one of them RPBE), the mean absolute error was 0.41 eV (46% of the mean size) in rev-vdW-DF2, 0.50 (55%) in r²SCAN+rVV10, 0.35 (39%) in optB88-vdW and 0.16 (18%) in RPBE. On average rev-vdW-DF2 put the 7 from the gas 0.56 eV (77%) too low, the 5 splittings on the surface 0.29 eV (31%) too low and the 3 recombinations 0.28 eV (22%) too high. In rev-vdW-DF2, 29 differences between them of over 0.2 eV (0.87 on average) were 58% off, and 86% had the right sign. So rev-vdW-DF2 missed our pass mark (0.2 eV and 25%, with differences under 50% off and 85% right in sign). RPBE met it. Trends between faces are barely tested. No measured case had a halogen, a precursor or a large ligand, or was on Mo or a silicide.", "Against 9 binding energies of H, O and small molecules on Ru, Rh and Ir, derived from measurements, the mean absolute error was 0.33 eV (29% of the mean size) in rev-vdW-DF2, 0.49 (43%) in r²SCAN+rVV10, 0.33 (29%) in optB88-vdW and 0.29 (25%) in RPBE. In rev-vdW-DF2, all of them were too strong. RPBE's error is mostly that of NH₃ and two alkanes, which it binds too weakly or not at all. In rev-vdW-DF2, 7 differences between them of over 0.2 eV (0.61 on average) were 25% off, and 100% had the right sign. So rev-vdW-DF2 missed our pass mark (0.2 eV and 25%, with differences under 50% off and 85% right in sign). Trends between faces are barely tested. No measured case had a halogen, a precursor or a large ligand, or was on Mo or a compound."], "this_network": {"fragments": 43, "steps": {"with a saddle": 62, "with no saddle on their lowest proposed path": 2, "with an estimated top": 3, "dropped, since a fragment of theirs falls apart by itself": 1, "left out for want of a value": 1}, "layers": 11, "left_out": ["CH3OH* → CH3* + OH*"]}, "how_steps_are_given": "Each functional's list is the reaction energy and the barrier (electronic, in eV), and log10 of the rate constant per second at 200, 300 and 400 °C. All are for the bare face, and count from reactants that lie apart, so crowding changes them. A rate is the constant times each reactant's coverage, and a landing's is for one site at its dose's pressure. The bonds and the prefactor are rev-vdW-DF2's, and the prefactor goes with the electronic barrier at 300 °C. The lists of fastest steps rank only scissions, chosen transfers and desorption, and not additions or most other reverse steps, which may be faster.", "cycle": {"simulation": "rev-vdW-DF2's at 100 °C", "outcome": "self-limited growth", "its last cycle's balance for each Pt atom, to two figures, without traces but with side reactions, which an endless supply of gas can make huge": "1.4 PtF6(g) + 3 CH3OH(g) → Pt(s) + 0.42 PtF4(g) + 0.64 HCHO(g) + 2.4 CO(g) + 1.9 H2(g) + 6.8 HF(g)", "doubt": "For its gases to leave at 100 °C, the model's crowding has to weaken their binding: PtF4's by at least 1.4 eV. On a real face they may stay, or react in another way.", "route": "One closed route along that cycle's net flows, for one unit of Pt. Others run beside it, so its net reaction needn't be the balance.", "net": {"reaction": "PtF6(g) + 3/2 CH3OH(g) → Pt(s) + 3/2 CO(g) + 6 HF(g)", "electronic energy, and free energy at 200, 300 and 400 °C with each gas at 1 bar, in eV": {"rev-vdW-DF2": [-6.21, -9.77, -10.46, -11.14], "r²SCAN+rVV10": [-6.09, -9.65, -10.34, -11.02], "optB88-vdW": [-6.04, -9.6, -10.29, -10.97], "RPBE": [-6.43, -9.99, -10.67, -11.36]}, "agreement": "The functionals agree on the sign at 300 °C, where they differ by up to 0.38 eV, or 4% of its mean size.", "by_other_methods": {"about": "Enthalpy at 298 K, partly from measurement. The gases and the solid's free atoms are in each method, in Gaussians, with rev-vdW-DF2's vibrations. The atoms condense by their elements' measured enthalpies of sublimation (CRC Handbook, 2000), and a compound forms from its elements in rev-vdW-DF2. It has no spin–orbit coupling, whose lowering of a heavy atom would put deposition further downhill. No rate or simulation uses it. Against the tabulated enthalpies of 12 reductions of gaseous halides and oxides by H₂, the mean absolute error was 0.46 eV (20% of the mean size) in ωB97M-V, 0.55 (23%) in ωB97M(2) and 0.35 (15%) in CCSD(T). So ωB97M-V missed our pass mark (0.5 eV and 15%). On the 26 reactions by which the slabs' methods were checked, the mean absolute error was 0.72 eV (21% of the mean size) in ωB97M-V, 0.85 (25%) in ωB97M(2) and 0.32 (9.4%) in CCSD(T). On the 3 that burn ligands, the mean absolute error was 1.68 eV (2.7% of the mean size) in ωB97M-V, 1.68 (2.7%) in ωB97M(2) and 0.32 (2.1%) in CCSD(T) (on the 1 that gave a value). No scored case had Rh or Ir.", "enthalpy_at_25_°C_eV": {"CCSD(T)": -10.12, "ωB97M-V": -9.72, "ωB97M(2)": -9.3}}}, "doses": [{"dose": "PtF6", "sum": "PtF6(g) + 3/2 CO* → PtF6* + 3/2 CO(g)", "steps": [{"step": "PtF6(g) → PtF6*", "rev-vdW-DF2": [-3.24, 0.0, 3.7, 3.6, 3.6], "r²SCAN+rVV10": [-4.02, 0.0, 3.7, 3.6, 3.6], "optB88-vdW": [-3.43, 0.0, 3.7, 3.6, 3.6], "RPBE": [-2.19, 0.0, 3.7, 3.6, 3.6]}, {"step": "CO* → CO(g)", "times": "3/2", "rev-vdW-DF2": [1.92, 1.92, -3.7, -0.2, 2.2], "r²SCAN+rVV10": [2.15, 2.15, -6.1, -2.2, 0.5], "optB88-vdW": [1.82, 1.82, -2.6, 0.7, 2.9], "RPBE": [1.41, 1.41, 1.8, 4.3, 6.0], "log10_prefactor": 16.7}]}, {"dose": "CH3OH", "sum": "PtF6* + 3/2 CH3OH(g) → Pt(s) + 6 HF(g) + 3/2 CO*", "steps": [{"step": "CH3OH(g) → CH3OH*", "times": "3/2", "rev-vdW-DF2": [-0.57, 0.0, 5.2, 5.1, 5.1], "r²SCAN+rVV10": [-0.74, 0.0, 5.2, 5.1, 5.1], "optB88-vdW": [-0.61, 0.0, 5.2, 5.1, 5.1], "RPBE": [0.06, 0.06, 1.0, 1.3, 1.6]}, {"step": "CH3OH* → CH2OH* + H*", "times": "3/2", "rev-vdW-DF2": [-0.27, 0.64, 7.4, 8.4, 9.0], "r²SCAN+rVV10": [-0.37, 0.63, 7.5, 8.4, 9.1], "optB88-vdW": [-0.17, 0.73, 6.4, 7.5, 8.3], "RPBE": [-0.14, 0.71, 6.6, 7.7, 8.4], "bonds_at_the_saddle": "C–H 1.53 Å", "log10_prefactor": 13.9}, {"step": "CH2OH* → CHOH* + H*", "times": "3/2", "rev-vdW-DF2": [-0.26, 0.54, 8.2, 9.0, 9.5], "r²SCAN+rVV10": [-0.38, 0.49, 8.7, 9.3, 9.8], "optB88-vdW": [-0.14, 0.63, 7.3, 8.2, 8.8], "RPBE": [-0.1, 0.65, 7.0, 8.0, 8.6], "bonds_at_the_saddle": "C–H 1.44 Å", "log10_prefactor": 13.7}, {"step": "CHOH* → HCO* + H*", "times": "3/2", "rev-vdW-DF2": [-0.07, 0.29, 11.8, 12.1, 12.3], "r²SCAN+rVV10": [-0.11, 0.32, 11.4, 11.8, 12.0], "optB88-vdW": [-0.08, 0.28, 11.8, 12.1, 12.3], "RPBE": [-0.15, 0.27, 11.9, 12.2, 12.4], "bonds_at_the_saddle": "O–H 1.35 Å", "log10_prefactor": 14.6}, {"step": "HCO* → CO* + H*", "times": "3/2", "rev-vdW-DF2": [-1.01, 0.27, 10.5, 10.8, 11.0], "r²SCAN+rVV10": [-1.18, 0.26, 10.6, 10.9, 11.1], "optB88-vdW": [-0.87, 0.32, 9.9, 10.3, 10.6], "RPBE": [-0.85, 0.33, 9.9, 10.3, 10.6], "bonds_at_the_saddle": "C–H 1.26 Å", "log10_prefactor": 13.2}, {"step": "PtF6* + H* → PtF5* + HF*", "note": "Its top isn't a converged saddle, but is held where a learned potential's was.", "rev-vdW-DF2": [-0.76, 0.47, 8.3, 9.1, 9.7], "r²SCAN+rVV10": [-0.64, 0.62, 6.7, 7.8, 8.6], "optB88-vdW": [-0.78, 0.45, 8.5, 9.3, 9.9], "RPBE": [-0.73, 0.44, 8.6, 9.4, 9.9], "log10_prefactor": 13.3}, {"step": "PtF5* → PtF4* + F*", "rev-vdW-DF2": [-0.47, 0.52, 7.6, 8.5, 9.2], "r²SCAN+rVV10": [-0.53, 0.6, 6.8, 7.9, 8.6], "optB88-vdW": [-0.47, 0.52, 7.6, 8.6, 9.2], "RPBE": [-0.43, 0.59, 6.8, 7.9, 8.7], "bonds_at_the_saddle": "Pt–F 2.41 Å", "log10_prefactor": 13.1}, {"step": "PtF4* → PtF3* + F*", "rev-vdW-DF2": [-0.02, 0.63, 6.2, 7.3, 8.2], "r²SCAN+rVV10": [0.02, 0.65, 6.0, 7.2, 8.0], "optB88-vdW": [0.05, 0.69, 5.6, 6.9, 7.8], "RPBE": [-0.09, 0.68, 5.6, 6.9, 7.8], "bonds_at_the_saddle": "Pt–F 2.40 Å", "log10_prefactor": 12.9}, {"step": "PtF3* → PtF2* + F*", "rev-vdW-DF2": [0.32, 0.92, 3.0, 4.7, 5.9], "r²SCAN+rVV10": [0.26, 0.87, 3.6, 5.2, 6.3], "optB88-vdW": [0.32, 0.91, 3.2, 4.8, 6.0], "RPBE": [0.42, 1.13, 0.8, 2.9, 4.3], "bonds_at_the_saddle": "Pt–F 2.33 Å", "log10_prefactor": 12.8}, {"step": "PtF2* → PtF* + F*", "rev-vdW-DF2": [-0.01, 0.28, 10.3, 10.8, 11.2], "r²SCAN+rVV10": [0.13, 0.45, 8.5, 9.3, 9.9], "optB88-vdW": [0.04, 0.3, 10.1, 10.7, 11.1], "RPBE": [-0.24, 0.06, 12.6, 12.7, 12.8], "bonds_at_the_saddle": "Pt–F 2.04 Å", "log10_prefactor": 13.3}, {"step": "PtF* + H* → Pt* + HF*", "note": "Its top is the highest of several saddles.", "rev-vdW-DF2": [0.43, 0.51, 6.8, 7.7, 8.4], "r²SCAN+rVV10": [0.52, 0.56, 6.2, 7.2, 8.0], "optB88-vdW": [0.38, 0.44, 7.4, 8.3, 8.8], "RPBE": [0.33, 0.6, 5.8, 6.9, 7.7], "bonds_at_the_saddle": "Pt–F 2.07 Å, F–H 1.43 Å", "log10_prefactor": 12.2}, {"step": "F* + H* → HF*", "times": "4", "rev-vdW-DF2": [-0.49, 0.27, 9.8, 10.3, 10.7], "r²SCAN+rVV10": [-0.3, 0.38, 8.5, 9.3, 9.8], "optB88-vdW": [-0.53, 0.24, 10.1, 10.5, 10.8], "RPBE": [-0.74, 0.28, 9.7, 10.2, 10.6], "bonds_at_the_saddle": "F–H 1.50 Å", "log10_prefactor": 12.6}, {"step": "HF* → HF(g)", "times": "6", "rev-vdW-DF2": [0.17, 0.17, 11.4, 11.6, 11.7], "r²SCAN+rVV10": [0.24, 0.24, 10.7, 11.0, 11.2], "optB88-vdW": [0.19, 0.19, 11.2, 11.4, 11.5], "RPBE": [0.03, 0.03, 12.9, 12.9, 12.8], "log10_prefactor": 13.1}, {"step": "Pt* → Pt(s)", "reaction_energy_eV": {"rev-vdW-DF2": -1.16, "r²SCAN+rVV10": -1.13, "optB88-vdW": -1.11, "RPBE": -1.03}}]}]}, "competing_reactions": {"fastest_steps_of_each_reactant_and_ligand": {"PtF6*": [{"step": "PtF6* + H* → PtF5* + HF*", "values": "as above"}, {"step": "PtF6* → PtF5* + F*", "rev-vdW-DF2": [-0.27, 0.89, 3.9, 5.5, 6.7], "r²SCAN+rVV10": [-0.34, 0.94, 3.4, 5.1, 6.4], "optB88-vdW": [-0.25, 0.87, 4.1, 5.7, 6.9], "RPBE": [0.0, 0.94, 3.4, 5.1, 6.4], "bonds_at_the_saddle": "Pt–F 2.61 Å", "log10_prefactor": 13.4}, {"step": "PtF6* → PtF6(g)", "rev-vdW-DF2": [3.24, 3.24, -16.8, -11.0, -6.9], "r²SCAN+rVV10": [4.02, 4.02, -25.1, -17.8, -12.7], "optB88-vdW": [3.43, 3.43, -18.8, -12.6, -8.3], "RPBE": [2.19, 2.19, -5.6, -1.7, 1.0], "log10_prefactor": 17.5}], "CH3OH*": [{"step": "CH3OH* + F* → CH3O* + HF*", "rev-vdW-DF2": [0.01, 0.01, 13.0, 13.1, 13.1], "r²SCAN+rVV10": [-0.02, 0.05, 13.0, 13.1, 13.1], "optB88-vdW": [0.06, 0.06, 13.0, 13.1, 13.1], "RPBE": [0.11, 0.11, 13.0, 13.1, 13.1], "bonds_at_the_saddle": "O–H 2.36 Å, H–F 0.94 Å", "log10_prefactor": 13.1}, {"step": "CH3OH* → CH3OH(g)", "rev-vdW-DF2": [0.57, 0.57, 10.5, 11.4, 11.9], "r²SCAN+rVV10": [0.74, 0.74, 8.7, 9.9, 10.7], "optB88-vdW": [0.61, 0.61, 10.1, 11.1, 11.7], "RPBE": [-0.06, 0.0, 13.0, 13.1, 13.1], "log10_prefactor": 16.4}, {"step": "CH3OH* → CH2OH* + H*", "values": "as above"}]}, "the_precursor_alone": {"about": "One dose and purge of the precursor on the clean face at 400 °C, in rev-vdW-DF2's simulation.", "gases_given_off_less_taken_up_per_nm2": {"PtF6(g)": -9.5, "PtF4(g)": 8.7, "PtF5(g)": 1.8, "F2(g)": 0.99, "F(g)": 0.069}, "left_on_each_nm2": {"PtF3*": 2.5, "F*": 1.5, "PtF4*": 0.61, "PtF*": 0.083}, "doubt": "For its gases to leave at 400 °C, the model's crowding has to weaken their binding: F2's by at least 1.7 eV. On a real face they may stay, or react in another way.", "one_of_its_routes": "1/4 Pt(s) + PtF6(g) → PtF5(g) + 1/4 PtF4(g)", "steps": [{"step": "PtF6(g) → PtF6*", "values": "as above"}, {"step": "PtF6* → PtF5* + F*", "values": "as above"}, {"step": "PtF5* → PtF5(g)", "rev-vdW-DF2": [3.57, 3.57, -19.2, -12.8, -8.3], "r²SCAN+rVV10": [4.24, 4.24, -26.5, -18.8, -13.4], "optB88-vdW": [3.69, 3.69, -20.6, -13.9, -9.3], "RPBE": [2.23, 2.23, -5.0, -1.1, 1.7], "log10_prefactor": 18.6}, {"step": "Pt(s) → Pt*", "times": "1/4", "reaction_energy_eV": {"rev-vdW-DF2": 1.16, "r²SCAN+rVV10": 1.13, "optB88-vdW": 1.11, "RPBE": 1.03}}, {"step": "Pt* + F* → PtF*", "times": "1/4", "rev-vdW-DF2": [-0.92, 0.17, 10.7, 11.0, 11.2], "r²SCAN+rVV10": [-0.82, 0.13, 11.1, 11.4, 11.5], "optB88-vdW": [-0.91, 0.17, 10.7, 11.0, 11.2], "RPBE": [-1.07, 0.26, 9.8, 10.3, 10.6], "bonds_at_the_saddle": "Pt–F 4.72 Å", "log10_prefactor": 12.5}, {"step": "PtF* + F* → PtF2*", "times": "1/4", "rev-vdW-DF2": [0.01, 0.29, 9.1, 9.6, 10.0], "r²SCAN+rVV10": [-0.13, 0.33, 8.7, 9.3, 9.7], "optB88-vdW": [-0.04, 0.26, 9.4, 9.9, 10.2], "RPBE": [0.24, 0.31, 8.9, 9.5, 9.9], "bonds_at_the_saddle": "Pt–F 2.04 Å", "log10_prefactor": 12.2}, {"step": "PtF2* + F* → PtF3*", "times": "1/4", "rev-vdW-DF2": [-0.32, 0.6, 6.1, 7.2, 8.0], "r²SCAN+rVV10": [-0.26, 0.61, 6.0, 7.1, 7.9], "optB88-vdW": [-0.32, 0.59, 6.2, 7.3, 8.0], "RPBE": [-0.42, 0.71, 4.9, 6.2, 7.2], "bonds_at_the_saddle": "Pt–F 2.33 Å", "log10_prefactor": 12.5}, {"step": "PtF3* + F* → PtF4*", "times": "1/4", "rev-vdW-DF2": [0.02, 0.65, 5.4, 6.6, 7.4], "r²SCAN+rVV10": [-0.02, 0.63, 5.6, 6.8, 7.6], "optB88-vdW": [-0.05, 0.64, 5.6, 6.7, 7.6], "RPBE": [0.09, 0.77, 4.1, 5.5, 6.6], "bonds_at_the_saddle": "Pt–F 2.40 Å", "log10_prefactor": 12.3}, {"step": "PtF4* → PtF4(g)", "times": "1/4", "rev-vdW-DF2": [2.74, 2.74, -11.7, -6.8, -3.4], "r²SCAN+rVV10": [3.36, 3.36, -18.2, -12.2, -7.9], "optB88-vdW": [2.87, 2.87, -13.0, -7.9, -4.3], "RPBE": [1.48, 1.48, 1.7, 4.3, 6.1], "log10_prefactor": 17.3}]}, "by_thermodynamics": {"about": "Each reactant's most favourable overall reaction by itself or with the film, whatever its rate, among the calculated solids and this network's gases, by rev-vdW-DF2's free energy at 300 °C.", "PtF6": {"reaction": "1/2 Pt(s) + PtF6(g) → 3/2 PtF4(s)", "electronic energy, and free energy at 200, 300 and 400 °C with each gas at 1 bar, in eV": {"rev-vdW-DF2": [-2.08, -0.97, -0.75, -0.54], "r²SCAN+rVV10": [-2.85, -1.74, -1.52, -1.31], "optB88-vdW": [-2.51, -1.4, -1.18, -0.97], "RPBE": [-0.98, 0.13, 0.35, 0.56]}, "agreement": "The functionals disagree on the sign at 300 °C, where they differ by up to 1.87 eV, or 197% of its mean size."}, "CH3OH": {"reaction": "CH3OH(g) → 1/4 CO2(g) + 3/4 CH4(g) + 1/2 H2O(g)", "electronic energy, and free energy at 200, 300 and 400 °C with each gas at 1 bar, in eV": {"rev-vdW-DF2": [-0.68, -0.99, -1.04, -1.09], "r²SCAN+rVV10": [-0.7, -1.01, -1.06, -1.11], "optB88-vdW": [-0.68, -0.99, -1.04, -1.1], "RPBE": [-0.78, -1.09, -1.15, -1.2]}, "agreement": "The functionals agree on the sign at 300 °C, where they differ by up to 0.11 eV, or 10% of its mean size."}}, "decomposition_in_the_gas": {"method": "Single points in Gaussian bases in our DFT code, on PBE0-D3(BJ) structures, for the single steps that a search with the learned potential OrbMol-v2 found likeliest. Saddles have transition-state theory's rates, and bonds that break without one a ceiling, from rejoining at every collision. The rates are for 10 Pa of the vapour in 100 Pa of N2, and are forward ones alone, so less is lost where the products rejoin. Surfaces, chains and routes of several steps aren't counted, and can be far faster. Against 5 measured rates of silanes' and aluminium alkyls' eliminations at high pressure, the rates were off by a mean factor of 18.1 in ωB97M-V, 19.8 in PBE0-D3(BJ) and 86.0 in r²SCAN-D4. As free-energy barriers, in ωB97M-V, 8 differences between them of over 0.2 eV (0.68 on average) were 29% off, and 100% had the right sign. So ωB97M-V missed our pass mark (tenfold, with differences under 50% off and 85% right in sign). No transition metal's rate was checked, nor the slowing at low pressure. These rates aren't in the simulation.", "PtF6": {"fastest_at_400_°C": "PtF6 → PtF5 + F", "log10 of a ceiling on the calculated channels' forward rate per second at 200, 300 and 400 °C": {"ωB97M-V": [-3.0, -0.1, 1.7], "PBE0-D3(BJ)": [-5.3, -1.9, 0.3], "r²SCAN-D4": [-11.3, -6.4, -3.2], "ωB97M(2)": [-4.5, -1.3, 0.8], "CCSD(T)": [-3.0, -0.2, 1.7]}}, "CH3OH": {"fastest_at_400_°C": "CH3OH → CH3 + OH", "log10 of a ceiling on the calculated channels' forward rate per second at 200, 300 and 400 °C": {"ωB97M-V": [-27.2, -20.1, -15.0], "PBE0-D3(BJ)": [-26.3, -19.3, -14.4], "r²SCAN-D4": [-24.5, -17.9, -13.2], "ωB97M(2)": [-27.5, -20.3, -15.2], "CCSD(T)": [-26.8, -19.7, -14.8]}}}}, "simulated_growth": {"about": "Simulated every 25 °C. Growth is the metal's atoms a nm² in the last cycle, and counts from 0.15. It's unlimited, as in chemical vapour deposition, if it's over 30 or if a dose of the precursor by itself still deposits over a quarter as much after 200 to 1,900 s of it, on the shared steps, which lack any traps or routes that this cycle's add. That deposit may then still be changing, by tenfold or more. What one reactant deposits otherwise is named at about that share, and etching is a net loss of the metal. Such rates assume an endless supply of gas. Self-limited growth needn't be saturated, since the cycle may clear the residues that stop a reactant by itself. A window is where growth is self-limited, the metal's share of the deposit is within 9 at.% of the film's, the precursor doesn't go on depositing with its residues, and no foreign solid is named. One is named only if it's favoured at the end of every dose (in unlimited growth, of the precursor's), among the elements and the incomplete set of compounds, nearly all binary, that were calculated. The face also has to hold over one atom a nm² of each of its foreign elements, even if only in whole ligands, so a solid may be favoured within a window too. Of several, the one that gains most for each of its atoms is named, though another may be more stable. Where the cycles swing, and no solid passes that test in all of them, one that passes it in over half of them is named. All four functionals put every checked deposition from a halide, a carbonyl or RuO4 too far uphill, by about half of its enthalpy's mean size, so a lack of growth, or etching, may be false even where they agree.", "doubt": "Its outcome depends on steps whose tops weren't found. PtF4 or PtF5 leaves as fast as its vapour pressure in the model allows at 50 to 75 °C in rev-vdW-DF2; 175 to 225 °C in r²SCAN+rVV10; 100 to 150 °C in optB88-vdW. That rate is an upper bound, and the pressure can be several powers of ten off, so any etching, onset or end of growth there is unsure. At 150 °C in r²SCAN+rVV10 the cycles don't settle, but swing, and their mean is given. Such swings need the model's uniform layer, and may not be real.", "rev-vdW-DF2": {"outcomes": {"50 °C": "no growth of Pt, with solid PtF4 favoured", "75 to 125 °C": "self-limited growth", "150 to 300 °C": "no growth of Pt", "325 to 375 °C": "etching", "400 to 650 °C": "etching, with solid C favoured"}, "°C": [100, 150, 200, 250, 300, 350, 400], "Pt in a cycle": [3.2, 0.022, 0, 0, 0, -0.61, -1.9], "Pt from the precursor alone": [0, 0, 0, 0, 0, -4.3, -4.1], "still_changing_in_the_last_cycle": "350 to 425 °C", "at_50_°C_where_the_cycles_give_no_growth": {"left_on_each_nm2": {"PtF6*": 3.6, "PtF3*": 0.33, "PtF4*": 0.2}}}, "r²SCAN+rVV10": {"outcomes": {"50 to 100 °C": "no growth of Pt, with solid PtF4 favoured", "125 °C": "no growth of Pt", "150 to 225 °C": "self-limited growth", "250 to 300 °C": "no growth of Pt", "325 to 375 °C": "etching", "400 to 650 °C": "etching, with solid C favoured"}, "°C": [100, 150, 200, 250, 300, 350, 400], "Pt in a cycle": [0, 0.25, 3.1, 0, 0, -0.33, -1.4], "Pt from the precursor alone": [0, 0, 0, 0, 0, -4.1, -4.1], "still_changing_in_the_last_cycle": "350 to 400 °C", "where_the_layer_swings_from_cycle_to_cycle_so_that_the_last_ones'_mean_is_given": "150 °C", "at_125_°C_where_the_cycles_give_no_growth": {"left_on_each_nm2": {"PtF3*": 4.4, "PtF4*": 0.084}, "most_limiting_step": "PtF* → Pt* + F*, in the dose and purge of PtF6. Its barrier on the bare face is 0.95 eV. Made ten times faster both ways, it raises the growth a few cycles later from 0.0011 to 0.0033, the most of 9 tried that pile up no residue. Over the last 20 of 200 more cycles the mean growth is 0.0033 with that haste, and 0.0014 without. It makes a bare adatom, which real growth may not need."}}, "optB88-vdW": {"outcomes": {"50 to 100 °C": "no growth of Pt, with solid PtF4 favoured", "125 to 175 °C": "self-limited growth", "200 to 275 °C": "no growth of Pt", "300 to 350 °C": "etching", "375 to 650 °C": "etching, with solid C favoured"}, "°C": [100, 150, 200, 250, 300, 350, 400], "Pt in a cycle": [0, 2.5, 0, 0, -0.21, -0.77, -2.1], "Pt from the precursor alone": [0, 0, 0, 0, -4.0, -4.2, -4.2], "still_changing_in_the_last_cycle": "300 to 400 °C", "at_100_°C_where_the_cycles_give_no_growth": {"left_on_each_nm2": {"PtF3*": 3.0, "PtF4*": 1.1, "PtF6*": 0.14}, "most_limiting_step": "PtF4* → PtF4(g), in the dose and purge of CH3OH. Its barrier on the bare face is 2.87 eV. Made ten times faster both ways, it raises the growth a few cycles later from 2.4e-07 to 3.7, the most of 17 tried that pile up no residue. Over the last 20 of 200 more cycles the mean growth is 3.7 with that haste, and 2.5e-07 without. The gas's vapour pressure may be what limits it."}}, "RPBE": {"outcomes": {"50 to 125 °C": "no growth of Pt", "150 to 650 °C": "etching"}, "°C": [100, 150, 200, 250, 300, 350, 400], "Pt in a cycle": [-0.016, -0.95, -1.4, -9.0, -210, -3300, -47000], "Pt from the precursor alone": [0, 0, -0.11, -10, -220, -3400, -47000], "at_125_°C_where_the_cycles_give_no_growth": {"left_on_each_nm2": {"CO*": 0.053}}}, "rev-vdW-DF2, if every adsorbate crowds every other": {"50 °C": "no growth of Pt, with solid PtF4 favoured", "75 to 125 °C": "self-limited growth", "150 to 300 °C": "no growth of Pt", "325 to 375 °C": "etching", "400 to 650 °C": "etching, with solid C favoured"}, "rev-vdW-DF2, if a metal atom can join or leave the film with one halogen, as at a kink": {"50 °C": "no growth of Pt, with solid PtF4 favoured", "75 to 100 °C": "self-limited growth", "125 to 375 °C": "etching", "400 to 650 °C": "etching, with solid C favoured"}}, "one_simulated_cycle": {"about": "Cycle 3 of rev-vdW-DF2's simulation at 100 °C, on each nm². Only the largest amounts are given.", "doses": [{"dose": "PtF6", "gases_given_off_less_taken_up": {"CO(g)": 7.4, "PtF6(g)": -4.5, "PtF4(g)": 1.3, "HF(g)": 0.015}, "left_after_its_purge": {"PtF6*": 3.2, "F*": 2.7}}, {"dose": "CH3OH", "gases_given_off_less_taken_up": {"HF(g)": 22, "CH3OH(g)": -9.5, "H2(g)": 6.2, "HCHO(g)": 2.0, "CO(g)": 0.16}, "left_after_its_purge": {"CO*": 7.4}}]}, "simulated_window_up_to_400_°C": {"rev-vdW-DF2": "75 to 125 °C", "r²SCAN+rVV10": "150 to 225 °C", "optB88-vdW": "125 to 175 °C", "RPBE": "none", "agreement": "The functionals disagree on whether there is one.", "rev-vdW-DF2, if every adsorbate crowds every other": "75 to 125 °C", "rev-vdW-DF2, if the steps whose tops weren't found have no barrier": "none", "rev-vdW-DF2, if a metal atom can join or leave the film with one halogen, as at a kink": "75 to 100 °C", "caveat": "Within rev-vdW-DF2's window, a long dose of the precursor by itself favours solid PtF5. It might go on decomposing on that solid, which the model can't show, so a real window may end far lower.", "solids_within_a_cycle": "At 100 °C rev-vdW-DF2 favours solid PtF4 after PtF6, by 0.26 eV an atom; and C after CH3OH, by 0.07 eV an atom. The model keeps such atoms on top, for another dose to remove, so a real film may be less pure, or that solid."}}